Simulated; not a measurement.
{"material": "amorphous Ge₃₆As₂₉Se₃₅", "family": "infrared chalcogenide glasses", "design": {"base": "Ge", "second": "Se", "second_percent": 35, "third": "As", "third_percent": 29, "fourth": null, "fourth_percent": 0}, "nominal_atomic_percent": {"As": 29.0, "Ge": 36.0, "Se": 35.0}, "method": "One cell of this glass, which learned potentials quenched from the melt and DFT then relaxed. One cell's values scatter about the glass's. The melts were cooled under a load, which was chosen to bring six trial glasses near their measured densities. So fast a quench leaves more disorder than a real glass has, and the composition may really crystallise or unmix. The cells were relaxed in r²SCAN+rVV10 at one k-point, without spin, first by VASP and then more tightly by our DFT code, which moved this cell's atoms by up to 0.58 Å. The density, the neighbours, the spectrum and HSE06's levels are our DFT code's, of the cells as it left them. The moduli, the formation energy and any dielectric constant are VASP's, of the cells as VASP had left them. A cell counts as relaxed if no force is over 0.15 eV/Å. A learned potential proposes how the ions follow a strain or a field, and directions in which it slides are pinned. That can leave one cell's modulus a fifth too high. The moduli are Voigt's averages, an upper bound. Neighbours are counted within 0.4 Å of the sum of their covalent radii but not across four-membered rings, and their means are over the atoms. The mean bond length averages each kind of bond's median. The formation energy is from the elements' crystals and molecules, whose runs had their own cutoff and k-meshes, with no correction. The electrons' responses are plain r²SCAN's. The spectrum is our DFT code's, of independent electrons on a 2×2×2 mesh, with the empty bands raised by HSE06's shift. Tauc's line is fitted where α is 100,000 to 400,000 per cm. The index is at 1550 nm, from that spectrum alone. The index leaves out the defects' absorption, below the Tauc gap or under 0.25 eV in r²SCAN. From that cut up to the foot of the range of Tauc's fit, or to 0.2 eV above the cut if that is higher, ε₂ is capped by a curve of Tauc's form, (1 − cut/E)², which is scaled to meet the spectrum there, so that ε₂ falls to zero with no step. That shape is a choice. The cut, and the share of ε₂ that the cap keeps, are the whole glass's. A nearly gapless cell's index can be a fifth from the others'. In plain r²SCAN this cell's gap is 0.30 eV at Γ, but 0.05 eV on the spectrum's mesh, so a gap at Γ overstates its band gap.", "check_against_measurements": {"summary": "Against measurements on chalcogenide films and glasses, this method's mean error, and its root-mean-square error in a change, were: density 3% low and 4% (32 cases, and 1 with no value); Young's modulus 14% low and 20% (32 cases); index 7% high and 11% (18 cases); dielectric constant κ 4% high and 24% (8 cases, and 2 with no value); Tauc gap 22% low and 29% (27 cases). Over amorphous materials of all sorts, they were 1% high and 2% for 50 bond lengths, and 1% high and 13% for 53 coordination numbers. Between like materials the Tauc gap did no better than predicting no change. There were too few cases to judge dielectric constant κ. No formation energy or thermal conductivity was compared. The check didn't have the cap on the spectrum, or our DFT code's relaxation, spectra and levels, so the errors with those are untested.", "properties": {"density": {"bar": "met", "least_change_taken_as_resolved": "10%"}, "Young's modulus": {"bar": "missed, with an error in a change of 20%, against a bar of 13% and 44% for predicting no change", "least_change_taken_as_resolved": "22%"}, "refractive index": {"bar": "missed, with an error in a change of 11%, against a bar of 3.5% and 22% for predicting no change", "least_change_taken_as_resolved": "13%"}, "mean bond length": {"bar": "missed, with an error in a change of 2.7% among films, against a bar of 2% and 22% for predicting no change", "least_change_taken_as_resolved": "4%"}, "mean coordination number": {"bar": "missed, with an error in a change of 13% (15% among films), against a bar of 10% and 69% for predicting no change", "least_change_taken_as_resolved": "17%"}}, "failed": {"Tauc gap, between like materials": "an error in a change of 29%, against a bar of 9% and 24% for predicting no change"}}, "atoms_in_the_cell": {"As": 30, "Ge": 37, "Se": 36}, "density_g_per_cm3": 4.818, "youngs_modulus_gpa": null, "mean_coordination": 3.049, "mean_bond_length_angstrom": 2.464, "formation_energy_ev_per_atom": -0.043, "refractive_index": 3.731, "tauc_gap_ev": 0.447, "bulk_modulus_gpa": null, "shear_modulus_gpa": null, "hse06_gap_between_levels_at_gamma_ev": 0.483, "failures": ["It gave no response to a field. As VASP had left it, its gap in r²SCAN is under 0.25 eV, which is too narrow for a finite field."], "structure_from_the_learned_potential": {"cubic_cell_side_angstrom": 13.868, "positions_angstrom": {"As": [[6.388, 13.339, 3.094], [12.121, 2.543, 4.711], [2.182, 7.565, 7.677], [0.586, 7.592, 2.2], [9.637, 2.717, 4.777], [2.82, 7.515, 3.632], [3.472, 9.562, 7.035], [9.468, 4.646, 0.948], [4.91, 13.532, 10.012], [11.062, 6.391, 10.491], [1.599, 2.811, 0.865], [8.502, 11.77, 12.097], [6.596, 9.563, 4.567], [1.032, 5.235, 12.95], [8.737, 0.882, 10.146], [8.746, 2.735, 2.436], [5.838, 7.299, 7.727], [4.483, 12.847, 7.668], [5.496, 10.937, 12.141], [9.826, 4.531, 11.538], [11.23, 3.665, 13.427], [3.392, 4.388, 1.334], [5.19, 4.193, 5.062], [1.881, 7.349, 0.068], [4.885, 8.169, 5.615], [13.226, 5.42, 2.345], [9.534, 10.604, 0.138], [3.927, 5.776, 7.727], [3.913, 2.103, 5.166], [7.499, 13.698, 5.285]], "Ge": [[12.668, 5.545, 13.838], [13.231, 2.689, 8.232], [12.501, 9.484, 1.828], [7.404, 13.698, 13.21], [11.717, 13.048, 3.507], [5.938, 6.799, 13.05], [12.294, 0.311, 5.764], [10.245, 12.672, 1.427], [7.651, 11.277, 6.05], [11.51, 5.948, 8.039], [1.313, 6.933, 5.491], [8.947, 9.074, 8.734], [13.733, 10.396, 5.637], [6.614, 4.011, 3.056], [10.808, 5.847, 2.653], [7.618, 5.689, 7.157], [5.572, 0.84, 6.511], [11.534, 11.129, 6.986], [0.081, 8.52, 12.757], [3.17, 1.518, 13.247], [10.291, 13.315, 11.465], [8.265, 0.279, 1.626], [12.436, 13.164, 10.102], [8.001, 7.127, 4.193], [3.221, 5.046, 3.753], [3.651, 5.794, 10.169], [4.492, 1.135, 3.007], [2.058, 11.836, 0.135], [10.375, 2.693, 10.077], [1.213, 6.058, 10.636], [2.263, 10.07, 4.948], [5.131, 11.148, 3.336], [4.356, 2.035, 9.585], [5.785, 9.223, 0.093], [8.777, 7.25, 10.406], [2.175, 13.737, 7.617], [2.707, 12.65, 10.729]], "Se": [[13.528, 11.426, 3.342], [8.233, 7.8, 12.627], [7.442, 5.427, 9.647], [9.866, 10.811, 5.276], [9.883, 5.103, 4.769], [3.403, 12.232, 4.555], [11.153, 9.975, 9.062], [6.645, 6.196, 2.25], [4.69, 7.701, 11.061], [2.435, 0.653, 1.87], [7.393, 10.905, 8.383], [1.321, 4.541, 5.164], [3.982, 9.968, 1.62], [5.318, 2.794, 1.362], [7.404, 1.826, 11.914], [0.464, 8.333, 10.434], [1.358, 11.918, 8.923], [13.032, 8.045, 5.294], [5.187, 12.874, 13.555], [4.274, 3.708, 11.306], [12.622, 1.836, 10.55], [7.57, 10.224, 1.454], [10.674, 3.501, 7.848], [6.19, 2.527, 8.117], [12.598, 1.34, 2.694], [11.104, 0.318, 13.621], [0.848, 13.849, 5.641], [11.126, 13.472, 7.815], [2.177, 2.081, 8.529], [9.261, 7.594, 6.914], [3.022, 10.578, 11.938], [9.922, 8.009, 2.867], [0.088, 5.032, 8.731], [1.34, 13.856, 12.288], [11.796, 7.753, 13.435], [13.586, 10.734, 13.595]]}}, "structure_relaxed_by_dft": {"cubic_cell_side_angstrom": 13.892, "positions_angstrom": {"As": [[6.659, 13.494, 3.259], [12.063, 2.588, 4.663], [2.215, 7.589, 7.721], [0.513, 7.564, 2.209], [9.575, 2.776, 4.694], [2.644, 7.582, 3.651], [3.495, 9.579, 7.066], [9.421, 4.663, 1.028], [4.869, 13.667, 9.956], [11.115, 6.283, 10.539], [1.738, 2.733, 0.98], [8.361, 11.763, 12.031], [6.501, 9.715, 4.525], [0.951, 5.067, 12.984], [8.646, 0.859, 10.305], [8.657, 2.756, 2.391], [5.875, 7.37, 7.759], [4.486, 13.013, 7.604], [5.439, 10.925, 11.993], [9.81, 4.492, 11.623], [11.154, 3.6, 13.527], [3.441, 4.435, 1.376], [5.176, 4.394, 5.119], [1.845, 7.176, 0.081], [4.934, 8.211, 5.644], [13.202, 5.39, 2.393], [9.276, 10.362, 13.793], [3.977, 5.802, 7.718], [4.092, 2.202, 5.146], [7.672, 13.839, 5.478]], "Ge": [[12.635, 5.464, 0.005], [13.18, 2.607, 8.313], [12.396, 9.962, 1.7], [7.495, 13.572, 13.475], [11.63, 12.994, 3.565], [5.873, 6.742, 13.06], [12.359, 0.353, 5.758], [10.651, 12.059, 1.261], [7.66, 11.34, 6.071], [11.475, 5.82, 8.062], [1.261, 6.943, 5.573], [8.974, 9.08, 8.767], [13.799, 10.353, 5.647], [6.723, 4.328, 3.165], [10.783, 5.901, 2.728], [7.651, 5.744, 7.15], [5.696, 0.982, 6.557], [11.578, 11.095, 7.028], [0.088, 8.432, 12.819], [3.312, 1.531, 13.322], [10.224, 13.209, 11.461], [8.68, 0.075, 1.787], [12.405, 13.067, 10.167], [7.947, 7.496, 4.219], [3.202, 5.132, 3.776], [3.584, 5.735, 10.15], [4.809, 1.277, 3.019], [2.37, 11.59, 0.211], [10.33, 2.617, 10.186], [1.147, 5.93, 10.668], [2.312, 10.109, 4.968], [5.139, 11.289, 2.908], [4.365, 2.142, 9.544], [5.586, 9.174, 13.812], [8.837, 7.235, 10.427], [2.205, 0.065, 7.502], [2.649, 12.888, 10.728]], "Se": [[13.555, 11.464, 3.387], [8.201, 7.691, 12.661], [7.532, 5.41, 9.636], [9.905, 10.882, 5.302], [9.814, 5.142, 4.817], [3.484, 12.163, 4.515], [11.146, 10.021, 9.17], [6.483, 6.515, 2.318], [4.523, 7.638, 11.144], [2.737, 0.63, 1.958], [7.365, 10.847, 8.396], [1.287, 4.564, 5.178], [3.574, 9.626, 1.302], [5.459, 3.042, 1.427], [7.476, 1.744, 12.216], [0.424, 8.221, 10.498], [1.252, 12.277, 8.896], [13.014, 8.016, 5.416], [5.161, 12.807, 13.498], [4.366, 3.734, 11.309], [12.584, 1.741, 10.63], [7.354, 10.203, 1.304], [10.647, 3.368, 7.931], [6.279, 2.641, 8.175], [12.537, 1.329, 2.707], [11.256, 13.819, 13.59], [0.905, 0.111, 5.516], [11.224, 13.461, 7.829], [2.251, 2.295, 8.393], [9.363, 7.632, 6.946], [2.982, 10.697, 11.77], [10.001, 8.122, 2.876], [0.042, 4.977, 8.734], [1.44, 0.344, 12.225], [11.8, 7.689, 13.466], [13.841, 10.709, 13.536]]}}, "structure_as_vasp_had_left_it": {"cubic_cell_side_angstrom": 13.924, "positions_angstrom": {"As": [[6.592, 13.476, 3.286], [12.169, 2.571, 4.641], [2.212, 7.553, 7.749], [0.435, 7.691, 2.213], [9.697, 2.783, 4.709], [2.635, 7.756, 3.706], [3.462, 9.582, 7.135], [9.468, 4.742, 0.991], [4.906, 13.669, 9.971], [11.13, 6.266, 10.563], [1.78, 2.759, 0.99], [8.434, 11.75, 12.144], [6.463, 9.693, 4.527], [0.983, 5.136, 13.044], [8.663, 0.827, 10.236], [8.762, 2.825, 2.398], [5.878, 7.349, 7.747], [4.518, 13.027, 7.618], [5.51, 10.924, 11.997], [9.833, 4.463, 11.634], [11.21, 3.645, 13.55], [3.5, 4.462, 1.366], [5.237, 4.409, 5.129], [1.827, 7.269, 0.104], [4.873, 8.225, 5.665], [13.227, 5.48, 2.379], [9.455, 10.56, 0.109], [3.988, 5.771, 7.737], [4.101, 2.24, 5.158], [7.67, 13.856, 5.487]], "Ge": [[12.674, 5.528, 13.906], [13.237, 2.564, 8.344], [12.432, 9.701, 1.651], [7.439, 13.644, 13.407], [11.619, 12.953, 3.555], [5.983, 6.734, 13.11], [12.424, 0.304, 5.748], [10.357, 12.559, 1.356], [7.622, 11.345, 6.079], [11.535, 5.809, 8.089], [1.261, 6.956, 5.58], [8.956, 9.085, 8.789], [13.742, 10.369, 5.668], [6.77, 4.296, 3.173], [10.814, 5.94, 2.73], [7.69, 5.73, 7.18], [5.7, 0.988, 6.565], [11.544, 11.118, 7.086], [0.109, 8.497, 12.79], [3.342, 1.541, 13.353], [10.222, 13.247, 11.461], [8.401, 0.218, 1.722], [12.396, 13.023, 10.185], [7.971, 7.493, 4.259], [3.292, 5.244, 3.764], [3.617, 5.73, 10.183], [4.811, 1.303, 3.032], [2.392, 11.619, 0.204], [10.374, 2.58, 10.194], [1.177, 5.942, 10.695], [2.228, 10.097, 5.058], [5.088, 11.236, 2.905], [4.385, 2.119, 9.568], [5.726, 9.191, 13.836], [8.851, 7.241, 10.453], [2.236, 0.038, 7.523], [2.686, 12.888, 10.767]], "Se": [[13.48, 11.374, 3.373], [8.266, 7.782, 12.675], [7.512, 5.432, 9.678], [9.871, 10.921, 5.336], [9.89, 5.162, 4.837], [3.393, 12.109, 4.449], [11.09, 10.079, 9.257], [6.562, 6.487, 2.324], [4.543, 7.621, 11.224], [2.758, 0.637, 1.961], [7.31, 10.83, 8.402], [1.341, 4.6, 5.107], [3.687, 9.65, 1.307], [5.506, 3.031, 1.423], [7.441, 1.741, 12.107], [0.446, 8.232, 10.475], [1.256, 12.316, 8.948], [13.025, 7.989, 5.468], [5.152, 12.817, 13.482], [4.363, 3.71, 11.34], [12.622, 1.69, 10.658], [7.417, 10.276, 1.365], [10.712, 3.352, 7.943], [6.293, 2.641, 8.193], [12.612, 1.246, 2.714], [11.209, 0.094, 13.544], [0.964, 0.067, 5.542], [11.256, 13.491, 7.875], [2.275, 2.273, 8.41], [9.408, 7.632, 6.976], [3.022, 10.691, 11.808], [10.04, 8.161, 2.931], [0.062, 4.949, 8.781], [1.478, 0.314, 12.274], [11.837, 7.759, 13.437], [13.882, 10.738, 13.593]]}}, "notes_on_the_results": {"why_null": "Values of youngs_modulus_gpa, bulk_modulus_gpa and shear_modulus_gpa that aren't known to be sound are left out."}, "run_times": ["melt and quench on a learned NEP in LAMMPS, and an anneal on PET-MAD-S 1.6, 6 runs (97 to 103 atoms): 1,041 to 1,519 s each on 4 vCPUs (AMD EPYC).", "r²SCAN+rVV10 relaxation in our DFT code, 6 runs (97 to 103 atoms): 61 to 162 s each on 8 vCPUs (AMD EPYC).", "r²SCAN optical spectrum and HSE06 levels in our DFT code, 6 runs (97 to 103 atoms): 118 to 374 s each on 16 vCPUs (AMD EPYC, Intel Xeon)."]}